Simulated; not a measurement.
{"conductor": "NiAl (CsCl type)", "boundary": "Σ5 (310)[001] symmetric tilt boundary", "disorientation_deg": 36.9, "guest": "Ag in place of Ni", "series": ["The resistance that guests add to the Σ5 (310)[001] symmetric tilt boundary of NiAl (CsCl type)", "The resistance that Ag adds to conductors' grain boundaries"], "method": "Landauer transmission at zero bias between two semi-infinite perfect crystals, from plane-wave PAW DFT in our DFT code, in r²SCAN, PBEsol and LAK (the meta-GGA of Lebeda, Aschebrock and Kümmel), all on one structure. The junction's potential comes from a slab of 110 atoms, with about 15 Å or more of each crystal, k-points that span 38 Å or more, a Gaussian smearing of 0.1 eV and no search for lower electronic states. Each crystal's potential comes from a bulk run of its own. The plane waves fade out smoothly around 480 eV in r²SCAN, 360 eV in PBEsol and 570 eV in LAK. The conductance per area, G, is averaged over the electrons' energies at 300 K, with the atoms at rest, and is summed over 1,153 inequivalent k-points in r²SCAN, which the program refined. With G₁ and G₂ the perfect crystals' ballistic conductances, the specific resistance is 1/G − (1/G₁ + 1/G₂)/2, a formula that takes the arriving electrons' directions to be randomised. 1 fΩ m² is 10⁻¹⁵ Ω m². Those sizes and methods are of the cell with 3.86 guests per nm². The clean boundary has the same cutoffs, in its own repeat.", "structure_found_by": "The clean boundary is flat, ordered and at 0 K. 664 trials on interatomic potentials, ranked by the learned potential PET-MAD, proposed its forms, at the crystal's own composition. r²SCAN relaxed the best in a periodic bicrystal, whose boundaries are about 13 Å apart, and this is the lowest that ended soundly, or the simplest that ties with it. It was then set between two perfect crystals at r²SCAN's lattice, which were held at the offset of that bicrystal's grains, and r²SCAN relaxed the 19 Å between them again, in a slab with about 7 Å or more of each. At 1.29 guests per nm², a learned potential proposed the guest's sites, r²SCAN relaxed 4 of them, and the lowest sound one was taken. Each denser cell starts from that site in a smaller repeat, with no new search, so it needn't be the lowest form at its coverage, and whether it would form wasn't calculated. Every cell was relaxed as a bicrystal with guests at one of its two boundaries, whose grains could part and slide, and then between perfect crystals as the clean one was. The guests are an ordered array, and not a random one. The dilute guest had no moment over 0.1 μB, so no cell has spin.", "tests": "On 15 ordered grain boundaries in 11 conductors, 25 Å of each crystal in the slab changed the resistance by at most 0.5%. Relaxing a region about 10 Å thicker around each of those boundaries changed its resistance by at most 2%. As a second code, SIESTA with TBtrans repeated 200 of our smaller ordered boundaries in PBEsol, on the same structures and by the same formula. Of those, 95 had a guest, and 183 were drawn at random. It gave no result on 2 more. Our DFT code's whole resistance differed from SIESTA's by a median 1.3%, and by at most 20%. In seven null tests, in which the guest was the host's own atom in a shaken supercell, the resistance came within 1.5% of the clean boundary's, and our margin for a real change is twice that. Without the refined run, what the guests add in the main method moved by a median 0.2% of the clean boundary's resistance, and by at most 3%, in 51 cells of 19 cases. A null test at copper's coherent twin was then 3.6% off, so without that run the margin is 7% at a boundary that reflects under a tenth.", "lab_check": "We found no usable measurement of what a known amount of an impurity adds to a boundary's resistance. On elemental metals' clean boundaries this method missed its lab check, as in earlier studies, since real polycrystals resisted up to several times as much.", "the_dilute_site": {"about": "In r²SCAN, PBEsol and RPBE, on r²SCAN's structures, scaled to each method's lattice, at a fixed length and at 0 K. A negative energy favours the boundary over the guest's lowest such site in the bulk. In 20 tests, twice the area moved such an energy by about 0.04 eV on average (3 to 6% of the mean size), and by 0.2 eV at most. The lab check above isn't of these energies.", "sort": "in place of Ni", "distance_from_the_boundary's_plane_A": 0.0, "segregation_energy_eV": {"r²SCAN": -0.82, "PBEsol": -0.73, "RPBE": -0.71}}, "by_coverage": [{"guests_per_nm2": 1.29, "guests'_spacing_along_their_rows_and_between_those_A": [8.6, 9.0], "doubts": ["Some of these results are doubtful; see the notes after them."], "results": {"r²SCAN": {"specific_resistance_fOhm_m2": 0.616, "conductance_per_fOhm_m2": 0.619, "perfect_crystal's_ballistic_conductance_per_fOhm_m2": 1.0, "percent_of_channels_reflected": 38.2, "program's_estimate_of_the_k_sum's_error_in_the_conductance_percent": 0.7}, "PBEsol": {"specific_resistance_fOhm_m2": 0.593, "conductance_per_fOhm_m2": 0.6302, "perfect_crystal's_ballistic_conductance_per_fOhm_m2": 1.01, "percent_of_channels_reflected": 37.4, "program's_estimate_of_the_k_sum's_error_in_the_conductance_percent": 0.8}, "LAK": {"specific_resistance_fOhm_m2": 0.642, "conductance_per_fOhm_m2": 0.6081, "perfect_crystal's_ballistic_conductance_per_fOhm_m2": 0.998, "percent_of_channels_reflected": 39.1, "program's_estimate_of_the_k_sum's_error_in_the_conductance_percent": 0.7}}, "clean_boundary's_specific_resistance_fOhm_m2": {"r²SCAN": 0.575, "PBEsol": 0.556, "LAK": 0.595}, "added_resistance_fOhm_m2": {"r²SCAN": 0.042, "PBEsol": 0.037, "LAK": 0.048}, "added_as_percent_of_the_clean": {"r²SCAN": 7, "PBEsol": 7, "LAK": 8}, "agreement": "All 3 methods with a value have it raise the resistance, by 7% to 8%.", "in_r²SCAN": {"guest's_neighbours_within_1.25_times_its_shortest_bonds_A": {"Al": [2.63, 2.63, 2.63, 2.63, 2.78, 2.78, 2.79, 2.79], "Ni": [2.87, 2.87, 2.89, 2.89, 3.17, 3.17]}, "widening_over_the_clean_boundary_A": 0.07, "grains'_slide_from_the_start_A": 0.0, "largest_change_in_a_distance_under_3.5_A_from_the_start_A": 0.02, "guest's_Bader_charge_e": "left out, as the program doubted its basins"}, "notes_on_the_results": {"doubts": ["In r²SCAN and PBEsol and LAK this cell or the clean one lacks the second, refined self-consistent run, so their difference is less sure."]}}, {"guests_per_nm2": 3.86, "guests'_spacing_along_their_rows_and_between_those_A": [2.9, 9.0], "doubts": ["Some of these results are doubtful; see the notes after them."], "results": {"r²SCAN": {"specific_resistance_fOhm_m2": 0.711, "conductance_per_fOhm_m2": 0.5845, "perfect_crystal's_ballistic_conductance_per_fOhm_m2": 1.0, "percent_of_channels_reflected": 41.6, "program's_estimate_of_the_k_sum's_error_in_the_conductance_percent": 0.7}, "PBEsol": {"specific_resistance_fOhm_m2": 0.681, "conductance_per_fOhm_m2": 0.5971, "perfect_crystal's_ballistic_conductance_per_fOhm_m2": 1.01, "percent_of_channels_reflected": 40.6, "program's_estimate_of_the_k_sum's_error_in_the_conductance_percent": 0.7}, "LAK": {"specific_resistance_fOhm_m2": 0.745, "conductance_per_fOhm_m2": 0.5721, "perfect_crystal's_ballistic_conductance_per_fOhm_m2": 0.998, "percent_of_channels_reflected": 42.7, "program's_estimate_of_the_k_sum's_error_in_the_conductance_percent": 0.7}}, "clean_boundary's_specific_resistance_fOhm_m2": {"r²SCAN": 0.575, "PBEsol": 0.556, "LAK": 0.595}, "added_resistance_fOhm_m2": {"r²SCAN": 0.137, "PBEsol": 0.125, "LAK": 0.151}, "added_as_percent_of_the_clean": {"r²SCAN": 24, "PBEsol": 22, "LAK": 25}, "agreement": "All 3 methods with a value have it raise the resistance, by 22% to 25%.", "in_r²SCAN": {"guest's_neighbours_within_1.25_times_its_shortest_bonds_A": {"Al": [2.71, 2.71, 2.71, 2.71, 2.83, 2.83, 2.83, 2.83], "Ni": [2.84, 2.84, 3.25, 3.25], "Ag": [2.86, 2.86]}, "widening_over_the_clean_boundary_A": 0.22, "grains'_slide_from_the_start_A": 0.01, "largest_change_in_a_distance_under_3.5_A_from_the_start_A": 0.17, "guest's_Bader_charge_e": "left out, as the program doubted its basins"}, "notes_on_the_results": {"doubts": ["In r²SCAN and PBEsol and LAK this cell or the clean one lacks the second, refined self-consistent run, so their difference is less sure."]}}], "the_boundary": {"about": "In r²SCAN, for the clean boundary in the periodic bicrystal. A bond joins unlike atoms within 3.1 Å. An atom is disturbed if its neighbours lie, as a root mean square, over a tenth of the shortest bond from their places in either grain.", "lattice_constants_A": [2.864, 2.864, 2.864], "energy_J_m2": 1.22, "excess_volume_A3_per_A2": 0.39, "repeat's_area_A2": 25.9, "the_boundary's_plane_is": "a mirror", "disturbed_atoms_per_nm2": 38.6, "net_bonds_missing_per_nm2": 15.4, "shortest_distances_A": {"bicrystal": {"Al–Al": 2.55, "Al–Ni": 2.41, "Ni–Ni": 2.36}, "bulk": {"Al–Al": 2.86, "Al–Ni": 2.48, "Ni–Ni": 2.86}}}, "structure_at_3.86_guests_per_nm2": {"guest's_place_among_the_atoms_between_counted_from_0": 21, "repeat_in_the_plane_A": [[2.8638, 0.0, 0.0], [0.0, 9.056, 0.0]], "lower_crystal": {"fills_the_heights_below_A": 3.361, "vectors_A": [[2.8638, 0.0, 0.0], [0.0, 9.056, 0.0], [0.0, -2.7168, 0.9056]], "atoms_A": [["Ni", 0.001, 5.429, 4.719], ["Al", 1.433, 4.524, 6.53]]}, "atoms_between_A": [["Al", 1.433, 3.619, 3.814], ["Ni", 0.001, 8.142, 3.803], ["Al", 1.433, 0.902, 4.715], ["Ni", 0.001, 5.43, 4.725], ["Al", 1.433, 7.242, 5.627], ["Ni", 0.001, 2.716, 5.621], ["Ni", 0.001, 0.004, 6.521], ["Al", 1.433, 4.521, 6.536], ["Ni", 0.001, 6.327, 7.445], ["Al", 1.433, 1.818, 7.426], ["Al", 1.433, 8.155, 8.325], ["Ni", 0.001, 3.617, 8.366], ["Al", 1.433, 5.41, 9.265], ["Ni", 0.001, 0.939, 9.235], ["Ni", 0.001, 7.249, 10.118], ["Al", 1.433, 2.717, 10.182], ["Al", 1.433, 0.045, 11.004], ["Ni", 0.001, 4.448, 11.139], ["Al", 1.433, 6.297, 11.861], ["Ni", 0.001, 1.85, 11.948], ["Al", 1.433, 3.64, 13.182], ["Ag", 0.001, 8.346, 13.182], ["Ni", 0.001, 1.85, 14.415], ["Al", 1.433, 6.297, 14.502], ["Ni", 0.001, 4.448, 15.224], ["Al", 1.433, 0.045, 15.36], ["Al", 1.433, 2.717, 16.181], ["Ni", 0.001, 7.249, 16.246], ["Ni", 0.001, 0.938, 17.129], ["Al", 1.433, 5.41, 17.099], ["Ni", 0.001, 3.617, 17.998], ["Al", 1.433, 8.155, 18.039], ["Al", 1.433, 1.818, 18.938], ["Ni", 0.001, 6.327, 18.919], ["Al", 1.433, 4.521, 19.827], ["Ni", 0.001, 0.004, 19.842], ["Al", 1.433, 7.241, 20.737], ["Ni", 0.001, 2.716, 20.743], ["Al", 1.433, 0.902, 21.649], ["Ni", 0.001, 5.43, 21.639], ["Al", 1.433, 3.619, 22.55], ["Ni", 0.001, 8.142, 22.56]], "upper_crystal": {"fills_the_heights_above_A": 23.003, "vectors_A": [[-2.8638, 0.0, 0.0], [0.0, -9.056, 0.0], [0.0, 2.7168, 0.9056]], "atoms_A": [["Ni", 2.865, 3.618, 18.022], ["Al", 1.433, 4.523, 19.833]]}}, "run_times": ["r²SCAN relaxation between two leads, in our DFT code (74 atoms): 13 s on one H200.", "r²SCAN relaxation of a bicrystal and its third vector, in our DFT code (168 atoms): 116 s on 32 vCPUs (Intel Xeon).", "r²SCAN relaxation of a bicrystal and its third vector, in our DFT code (168 atoms): 9 s on one H200.", "r²SCAN relaxation between two leads, in our DFT code, 2 runs (74 to 222 atoms): 62 to 773 s each on 32 vCPUs (AMD EPYC, AMD EPYC 9755).", "r²SCAN transmission in our DFT code (330 atoms): 449 s on one H100.", "PBEsol transmission in our DFT code (330 atoms): 372 s on one H100.", "LAK transmission in our DFT code (330 atoms): 517 s on one H100.", "r²SCAN transmission in our DFT code, 2 runs (110 atoms): 701 to 2,142 s each on 32 vCPUs (AMD EPYC 9755, Intel Xeon).", "PBEsol transmission in our DFT code, 2 runs (110 atoms): 634 to 1,435 s each on 32 vCPUs (AMD EPYC 9755, Intel Xeon).", "LAK transmission in our DFT code, 2 runs (110 atoms): 536 to 1,112 s each on 32 vCPUs (AMD EPYC).", "r²SCAN relaxation of a bicrystal and its third vector, in our DFT code, 2 runs (56 atoms): 21 to 76 s each on 16 vCPUs (AMD EPYC)."]}